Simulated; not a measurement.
{"formula": "YPdAl2", "space_group": "Cmcm", "property": "surface energy and work function", "of": {"face": "(0 1 0)", "termination": "Y, with 2 Al at 0.80 Å beneath it as cut"}, "method": {"name": "r²SCAN on a slab", "program": "dft", "known_error": "In our r²SCAN tests, work functions were 0.2 eV too low on average and up to 0.7 (37 faces of 16 crystals), and five elements' mean surface energies within 21% of measurement; compounds' are untested."}, "notes": ["The surface stress is rough: in our test on one face of a metal, it went from 0.8 to 1.9 N/m with the mesh and the thickness.", "The cut breaks 27.1 Y–Al (3.37 Å), 6.8 Al–Al (3.11 Å), 6.8 Y–Pd (2.89 Å) and 6.8 Y–Y (3.74 Å) bonds per nm², for the two new faces together.", "The slab is bare and stoichiometric. A learned potential (PET-OMat) chose its cut and starting positions, from which r²SCAN relaxed it. A reconstruction may have been missed, and no other thickness was tried."], "values": {"surface_energy_J_per_m2": 1.34, "work_function_eV": 2.94, "tensile_surface_stress_averaged_over_directions_N_per_m": 0.5, "outer_atoms_move_out_from_slab_middle_A": {"Y": -0.13}}, "structure": {"cell": {"a": 4.269, "b": 10.306, "c": 6.917}, "sites": [["Y", "4c", 0, 0.0691, 0.25], ["Pd", "4c", 0, 0.7889, 0.25], ["Al", "8f", 0, 0.3536, 0.0539]], "relaxed_in": "r²SCAN", "starting_structure": "a calculated one from the Alexandria database", "slab": {"atoms": 24, "thickness_A": 15.5, "surface_cell": {"a": 4.27, "b": 6.92, "gamma": 90.0}}}, "ground_state": {"method": "r²SCAN", "program": "dft", "energy_above_hull_meV_per_atom": 0, "magnetic_order": "none"}, "run_times": {"this_property": ["The learned potential PET-OMat, first guess at the structure, which DFT may not use (8 atoms): 15 s on 4 vCPUs (Intel Xeon).", "The learned potential PET-OMat, screening and relaxations of candidate slabs, 3 runs (at most 112 atoms): from 35 s (1 face) to 2.0 min (13 faces) on 16 vCPUs (AMD EPYC), summing to 3.2 min.", "r²SCAN relaxation in a fixed cell, 3 runs (cell with vacuum): from 14 s (16 atoms, 81 k-points, 6 steps) to 36 s (24 atoms, 54 k-points, 5 steps) on 16 vCPUs, summing to 78 s.", "r²SCAN single point, 6 runs: from 8 s (8 atoms, 1,352 k-points) to 46 s (24 atoms, 91 k-points, cell with vacuum) on 16 vCPUs, summing to 2.5 min.", "Together these used 1.9 vCPU-hours.", "These runs were for 3 cuts of its faces together."]}}